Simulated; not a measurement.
{"formula": "AgNO3", "space_group": "R3c", "property": "surface energy and band edges", "of": {"face": "(1 0 -1 7)", "terminations": ["0.5 Ag (out of AgO), with half a plane of O at 0.34 Å and N at 0.89 Å beneath it as cut", "half a plane of O, with Ag0.5O (out of AgO) at 0.30 Å, N at 0.44 Å, 2 O at 1.01 Å and AgO at 1.33 Å beneath it as cut"]}, "method": {"name": "r²SCAN on a slab", "program": "dft"}, "notes": ["The cut isn't flat, but goes round some atoms.", "The cut breaks 11.5 Ag–O (2.41 to 2.55 Å) bonds per nm², for the two new faces together.", "The slab's two sides differ, so its energy and stress are their means, and any pair of numbers is in the order of the terminations.", "The slab is bare and stoichiometric. A learned potential (PET-OMat) chose its cut.", "The remaining notes are on the crystal's structure and ground state.", "r²SCAN puts Cu's and Ag's filled d levels too high, so such a compound's gap is typically 0.8 to 1.5 eV too narrow, and can close."], "caution": "Some of these results are doubtful; see the notes after them.", "values": {"mean_surface_energy_J_per_m2": null, "ionisation_energy_eV": null, "electron_affinity_eV": null}, "structure": {"cell": {"a": 5.155, "c": 16.388}, "sites": [["Ag", "6a", 0, 0, 0], ["N", "6a", 0, 0, 0.2246], ["O", "18b", 0.1263, 0.3981, 0.3907]], "relaxed_in": "r²SCAN", "starting_structure": "a calculated one from the Materials Project", "slab": {"atoms": 180, "thickness_A": 18.7, "surface_cell": {"a": 10.31, "b": 12.04, "gamma": 102.4}}}, "ground_state": {"method": "r²SCAN", "program": "dft", "energy_above_hull_meV_per_atom": 0, "magnetic_order": "none"}, "notes_on_the_results": {"notes": ["As cut, the slab has an electric field inside, from a polar cut or from charge that passes between its sides, and it wasn't relaxed. Another termination of this face needn't have one. Such a field tilts a slab's levels, and makes its energy depend on its thickness. So its figures are unreliable, and none is given as a value."], "on_the_method": {"known_error": "None applies, since it gives no value."}}, "run_times": {"this_property": ["The learned potential PET-OMat, first guess at the structure, which DFT may not use (10 atoms): 11 s on 4 vCPUs (Intel Xeon).", "The learned potential PET-OMat, screening and relaxations of candidate slabs, 6 runs (at most 128 atoms): from 95 s (1 face) to 11 min (13 faces) on 16 vCPUs, summing to 26 min.", "r²SCAN single point, 19 runs: from 14 s (50 atoms, 4 k-points, cell with vacuum) to 18 min (180 atoms, 30 k-points, cell with vacuum) on 16 vCPUs (AMD EPYC), summing to 56 min.", "r²SCAN single point, 7 runs: from 10 s (10 atoms, 96 k-points) to 32 s (20 atoms, 72 k-points) on 4 vCPUs (AMD EPYC), summing to 1.9 min.", "r²SCAN relaxation in a fixed cell, 2 runs (6 k-points, cell with vacuum): 54 s (50 atoms, 9 steps) and 77 s (70 atoms, 11 steps) on 16 vCPUs (AMD EPYC).", "r²SCAN single point with band energies (70 atoms, 12 k-points, bands at 20 k-points, cell with vacuum): 82 s on 16 vCPUs (AMD EPYC).", "r²SCAN single point with band energies, 2 runs (10 atoms, bands at 1 k-point): 6 s (108 k-points) and 6 s (4×4×4 k-mesh) on 4 vCPUs (AMD EPYC).", "HSE06 single point with band energies (10 atoms, 108 k-points, bands at 1 k-point): 25 s on 16 vCPUs (AMD EPYC).", "HSE06 single point (50 atoms, 4 k-points, cell with vacuum): 17 min on 16 vCPUs (AMD EPYC).", "Together these used 28 vCPU-hours.", "These runs were for 8 cuts of its faces together."]}}